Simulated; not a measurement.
{"material": "amorphous In₆Te₇₆Se₁₈", "family": "selector and phase-change alloys", "design": {"base": "Te", "second": "In", "second_percent": 6, "third": "Se", "third_percent": 18, "fourth": null, "fourth_percent": 0}, "nominal_atomic_percent": {"In": 6.0, "Se": 18.0, "Te": 76.0}, "method": "One cell of this glass. A learned potential (a NEP) made a melt of about 100 atoms at 1400 K. The DFT code then cooled it on r²SCAN+rVV10's own forces, from 1200 to 300 K at 14 K/ps under 0.3 GPa, at Γ, with large-core PAW datasets, a cutoff of 300 eV, a smearing of 0.15 eV, steps of 10 fs and a loose convergence of the electrons. It then relaxed the atoms and the volume at 0 K, with its usual datasets. One cell's values scatter about the glass's. The load was chosen to bring six trial glasses near their measured densities when a learned potential cooled them. So fast a quench leaves more disorder than a real glass has, and the composition may really crystallise or unmix. The DFT code calculated the cells in r²SCAN+rVV10 at Γ, without spin. A cell counts as relaxed if no force is over 0.15 eV/Å. A learned potential proposes how the ions follow a strain or a field, and directions in which it slides are pinned. That can leave one cell's modulus a fifth too high. The moduli are Voigt's averages, an upper bound. Neighbours are counted within 0.4 Å of the sum of their covalent radii but not across four-membered rings, and their means are over the atoms. The mean bond length averages each kind of bond's median. The formation energy is from the elements' crystals, in the same build and at the same cutoff but on their own k-meshes, with no correction. The electrons' responses are plain r²SCAN's. ε∞ and the Born charges are by perturbation theory, on a shifted 2×2×2 mesh. The spectrum is the DFT code's, of independent electrons on a 2×2×2 mesh, with the empty bands raised by HSE06's shift. Tauc's line is fitted where α is 100,000 to 400,000 per cm. The index is at 1550 nm, from that spectrum alone. The index leaves out the defects' absorption, below the Tauc gap or under 0.25 eV in r²SCAN. A nearly gapless cell's index can be a fifth from the others'. The gap between a cell's HSE06 levels is left out where its gap at Γ in r²SCAN+rVV10 is under 0.25 eV, as such a cell may have a lower state with spin.", "check_against_measurements": "None of these values has been checked against measurements.", "atoms_in_the_cell": {"In": 6, "Se": 18, "Te": 76}, "density_g_per_cm3": 5.478, "youngs_modulus_gpa": null, "mean_coordination": 2.42, "mean_bond_length_angstrom": 2.765, "formation_energy_ev_per_atom": 0.02, "refractive_index": 4.641, "tauc_gap_ev": 0.464, "bulk_modulus_gpa": null, "shear_modulus_gpa": null, "hse06_gap_between_levels_at_gamma_ev": null, "failures": ["It gave no response to a field. Its gap in r²SCAN is under 0.25 eV, at Γ or on a 2×2×2 mesh, which is too narrow for a response to a field."], "structure_relaxed_by_dft": {"cubic_cell_side_angstrom": 15.297, "positions_angstrom": {"In": [[11.513, 5.632, 6.916], [14.938, 1.383, 12.174], [14.221, 2.998, 8.526], [12.368, 4.979, 10.848], [5.412, 5.558, 5.868], [8.28, 4.799, 9.257]], "Se": [[11.832, 12.747, 8.399], [8.093, 5.576, 11.832], [12.265, 7.321, 5.043], [2.311, 4.248, 12.898], [3.533, 9.641, 0.574], [0.549, 2.608, 3.035], [11.881, 7.139, 12.183], [14.047, 3.808, 12.503], [10.338, 3.446, 10.431], [13.577, 5.578, 8.586], [14.513, 15.189, 10.093], [13.318, 8.691, 11.1], [2.841, 15.2, 1.584], [9.203, 6.593, 7.598], [6.812, 10.78, 0.493], [11.085, 3.16, 6.054], [7.474, 3.13, 3.178], [1.766, 1.426, 13.663]], "Te": [[0.216, 13.723, 6.681], [15.142, 10.373, 6.042], [5.619, 14.983, 4.203], [5.728, 6.212, 12.353], [4.919, 12.305, 1.343], [6.232, 14.449, 6.884], [5.424, 2.074, 8.035], [11.192, 3.383, 13.841], [5.989, 8.382, 6.465], [7.523, 1.674, 11.854], [6.486, 14.702, 10.681], [2.586, 5.11, 5.565], [14.958, 10.829, 8.899], [3.452, 9.208, 5.702], [11.642, 9.694, 14.416], [9.52, 13.67, 9.267], [5.108, 2.427, 3.992], [1.569, 14.319, 4.339], [1.674, 2.941, 9.085], [1.415, 11.035, 0.266], [5.918, 9.045, 12.398], [8.108, 2.371, 7.311], [5.377, 4.835, 8.703], [4.85, 2.863, 12.54], [13.378, 1.941, 6.001], [2.855, 7.202, 14.985], [8.207, 4.522, 5.213], [15.121, 6.713, 2.749], [12.085, 8.64, 1.714], [8.381, 6.974, 3.121], [5.41, 6.958, 3.038], [13.048, 2.456, 0.579], [13.692, 11.919, 2.047], [14.177, 4.128, 4.217], [0.711, 12.821, 11.515], [5.799, 8.733, 9.345], [8.388, 0.414, 14.809], [8.806, 6.51, 0.456], [5.441, 0.245, 0.502], [2.208, 14.397, 8.518], [2.598, 5.887, 2.826], [14.7, 7.619, 5.896], [1.332, 14.522, 14.97], [6.804, 12.899, 12.774], [11.17, 10.995, 6.725], [0.723, 10.804, 3.113], [10.836, 0.204, 12.693], [5.103, 2.982, 15.287], [4.264, 12.701, 7.829], [15.225, 8.192, 14.851], [2.603, 11.149, 12.72], [9.97, 15.075, 1.83], [11.672, 6.103, 0.767], [11.188, 2.127, 2.548], [11.0, 12.29, 15.028], [13.426, 14.961, 14.083], [5.196, 11.706, 4.188], [1.984, 1.727, 5.006], [5.549, 6.328, 0.158], [8.748, 3.316, 15.147], [13.025, 13.766, 3.981], [2.292, 7.642, 7.718], [12.258, 1.318, 9.757], [10.113, 12.908, 11.929], [7.749, 10.793, 9.23], [14.677, 5.46, 0.248], [10.542, 12.756, 4.693], [0.365, 8.297, 12.118], [9.622, 9.248, 10.48], [4.173, 13.384, 13.646], [13.791, 12.304, 13.161], [7.618, 10.425, 4.253], [8.641, 9.231, 13.113], [2.251, 9.959, 9.343], [8.793, 11.554, 1.962], [1.824, 5.226, 10.63]]}}, "notes_on_the_results": {"why_null": "Values of hse06_gap_between_levels_at_gamma_ev that aren't known to be sound are left out. Values of youngs_modulus_gpa, bulk_modulus_gpa and shear_modulus_gpa that aren't known to be sound are left out."}, "run_times": ["melt and quench on a learned NEP in LAMMPS, and an anneal on PET-MAD-S 1.6, of which only 4 hot melts are used here, 6 runs (100 atoms): 696 to 801 s each on 4 vCPUs (Intel Xeon).", "r²SCAN+rVV10 dynamics in the DFT code, for one of a quench's four stages, 16 runs (100 atoms): 189 to 259 s each on one H100.", "r²SCAN+rVV10 relaxation, 4 runs (100 atoms): 301 to 575 s each on 8 vCPUs (AMD EPYC, Intel Xeon).", "r²SCAN optical spectrum and HSE06 levels in the DFT code, 4 runs (100 atoms): 132 to 189 s each on 16 vCPUs (AMD EPYC).", "r²SCAN+rVV10 elastic constants in the DFT code, with the ions' moves proposed by the learned potential PET-MAD-S 1.6, 4 runs (100 atoms): 236 to 616 s each on 16 vCPUs (AMD EPYC, Intel Xeon).", "r²SCAN response to a field in the DFT code, 3 runs (100 atoms): 28 to 42 s each on one H100.", "r²SCAN+rVV10 force constants in the DFT code, along moves proposed by the learned potential PET-MAD-S 1.6, 3 runs (100 atoms): 153 to 292 s each on 16 vCPUs (AMD EPYC, Intel Xeon)."]}